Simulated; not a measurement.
{"material": "amorphous Ba₀.₈Ti₀.₂O₁.₂ on GaN", "family": "amorphous insulators on GaN and silicon carbide", "design": {"channel": "GaN", "host": "Ba", "guest": "Ti", "share": 0.2, "nitrogen": 0}, "what": "one periodic stack of amorphous Ba₀.₈Ti₀.₂O₁.₂ and GaN(0001), with two interfaces", "formula": "Ba36Ga120Ti9H18N120O63", "method": "Quenched from the melt with the learned potential PET-MAD, and partly relaxed in r²SCAN with the channel's inner planes held. The barriers use this stack's line-up, HSE06 edges for the channel, and dielectric-dependent PBE0 edges for the vibrating glass. The channel is two mirrored halves, whose backs are capped with hydrogen and face each other across a gap.", "check_against_measurements": {"summary": "Barriers for holes were compared with 18 photoemission values from three groups, mostly of simple oxides on GaN. A change of insulator within one group's values was 0.63 eV off, against 1.03 eV for predicting no change, but among the metal oxides alone it was hardly better than predicting no change. Barriers for electrons failed the same check (1.6 eV off, no better than no change), and oxynitrides, the interface's own dipole and the other properties are unchecked.", "properties": {"barrier for holes": {"bar": "missed, with an error in a change of 0.63 eV, where 0.5 was allowed and predicting no change gives 1.03", "least_change_taken_as_resolved": "0.65 eV"}}, "failed": {"barrier for electrons": "an error in a change of 1.63 eV, against a bar of 0.50 and 1.60 for predicting no change"}}, "known_limit": "Against 12 measured cases on GaN and SiC, ten of this method's conduction edges were within about 0.8 eV, as often high as low. MgO's was about 3 eV too low, and that of an oxide of Al and Ti 1.5 eV too high. So a change in the barrier for electrons between insulators was no better than predicting none.", "caveats": ["By our own rule, a cell is partly crystallised if its cations' strongest Bragg peak is over half a perfect crystal's. Glassy ones have 0.15 to 0.4 of it, and some lie between.", "The hybrid's gaps of these glasses can miss those of real films by about 2 eV either way. Silica's is 9.9 eV against a measured 8.9 (Afanas'ev and Stesmans, 2000), and MgO's barriers on GaN are 2.3 eV for holes and 0.1 for electrons, against a measured 1.2 and 2.8 (Supardan and colleagues, 2019)."], "quench_ps": 13.8, "partly_crystallised": false, "strongest_bragg_peak_of_the_cations": 0.31, "barriers_ev": {"electrons": 1.341, "holes": 0.153}, "r2scan_gap_at_one_k_point_ev": 1.658, "largest_force_left_ev_angstrom": 0.218, "structure_from_learned_potential": {"lattice_angstrom": [[9.567, 5.524, 0.0], [-9.567, 5.524, 0.0], [0.0, 0.0, 53.405]], "sites_fractional": [["Ga", 0.0021, 0.4981, 0.5303], ["Ga", 0.1708, 0.8423, 0.5291], ["Ga", 0.0057, 0.0069, 0.5265], ["Ga", 0.1731, 0.3407, 0.528], ["Ga", 0.3384, 0.6672, 0.5227], ["Ga", 0.3453, 0.19, 0.5239], ["Ga", 0.4919, 0.4812, 0.5237], ["Ga", 0.641, 0.8139, 0.5272], ["Ga", 0.502, 0.014, 0.5267], ["Ga", 0.6765, 0.3378, 0.5176], ["Ga", 0.827, 0.6709, 0.5283], ["Ga", 0.8367, 0.1627, 0.5187], ["N", 0.1672, 0.6674, 0.5162], ["N", 0.3337, 0.0116, 0.5145], ["N", 0.1708, 0.1767, 0.5132], ["N", 0.337, 0.502, 0.5123], ["N", 0.4946, 0.8429, 0.5129], ["N", 0.5133, 0.3349, 0.5089], ["N", 0.6573, 0.6583, 0.5137], ["N", 0.8226, 0.9872, 0.5149], ["N", 0.6734, 0.1694, 0.5116], ["N", 0.8422, 0.5084, 0.5148], ["N", 0.9998, 0.8348, 0.5151], ["N", 0.0018, 0.334, 0.5143], ["Ga", 0.1662, 0.6675, 0.4779], ["Ga", 0.3325, 0.0009, 0.4776], ["Ga", 0.1668, 0.1681, 0.4769], ["Ga", 0.3335, 0.4997, 0.4761], ["Ga", 0.5001, 0.835, 0.4765], ["Ga", 0.4997, 0.3333, 0.4738], ["Ga", 0.666, 0.6655, 0.4772], ["Ga", 0.832, 0.9954, 0.4768], ["Ga", 0.6656, 0.165, 0.4749], ["Ga", 0.8377, 0.5046, 0.4769], ["Ga", 0.0006, 0.8335, 0.4781], ["Ga", 0.003, 0.3362, 0.4769], ["N", 0.0, 0.5, 0.4648], ["N", 0.1667, 0.8333, 0.4648], ["N", 0.0, 0.0, 0.4648], ["N", 0.1667, 0.3333, 0.4648], ["N", 0.3333, 0.6667, 0.4648], ["N", 0.3333, 0.1667, 0.4648], ["N", 0.5, 0.5, 0.4648], ["N", 0.6667, 0.8333, 0.4648], ["N", 0.5, 0.0, 0.4648], ["N", 0.6667, 0.3333, 0.4648], ["N", 0.8333, 0.6667, 0.4648], ["N", 0.8333, 0.1667, 0.4648], ["Ga", 0.0, 0.5, 0.4281], ["Ga", 0.1667, 0.8333, 0.4281], ["Ga", 0.0, 0.0, 0.4281], ["Ga", 0.1667, 0.3333, 0.4281], ["Ga", 0.3333, 0.6667, 0.4281], ["Ga", 0.3333, 0.1667, 0.4281], ["Ga", 0.5, 0.5, 0.4281], ["Ga", 0.6667, 0.8333, 0.4281], ["Ga", 0.5, 0.0, 0.4281], ["Ga", 0.6667, 0.3333, 0.4281], ["Ga", 0.8333, 0.6667, 0.4281], ["Ga", 0.8333, 0.1667, 0.4281], ["N", 0.1667, 0.6667, 0.4161], ["N", 0.3333, 1.0, 0.4161], ["N", 0.1667, 0.1667, 0.4161], ["N", 0.3333, 0.5, 0.4161], ["N", 0.5, 0.8333, 0.4161], ["N", 0.5, 0.3333, 0.4161], ["N", 0.6667, 0.6667, 0.4161], ["N", 0.8333, 1.0, 0.4161], ["N", 0.6667, 0.1667, 0.4161], ["N", 0.8333, 0.5, 0.4161], ["N", 0.0, 0.8333, 0.4161], ["N", 1.0, 0.3333, 0.4161], ["Ga", 0.1667, 0.6667, 0.3795], ["Ga", 0.3333, 1.0, 0.3795], ["Ga", 0.1667, 0.1667, 0.3795], ["Ga", 0.3333, 0.5, 0.3795], ["Ga", 0.5, 0.8333, 0.3795], ["Ga", 0.5, 0.3333, 0.3795], ["Ga", 0.6667, 0.6667, 0.3795], ["Ga", 0.8333, 1.0, 0.3795], ["Ga", 0.6667, 0.1667, 0.3795], ["Ga", 0.8333, 0.5, 0.3795], ["Ga", 0.0, 0.8333, 0.3795], ["Ga", 1.0, 0.3333, 0.3795], ["N", 0.0, 0.5, 0.3675], ["N", 0.1667, 0.8333, 0.3675], ["N", 0.0, 0.0, 0.3675], ["N", 0.1667, 0.3333, 0.3675], ["N", 0.3333, 0.6667, 0.3675], ["N", 0.3333, 0.1667, 0.3675], ["N", 0.5, 0.5, 0.3675], ["N", 0.6667, 0.8333, 0.3675], ["N", 0.5, 0.0, 0.3675], ["N", 0.6667, 0.3333, 0.3675], ["N", 0.8333, 0.6667, 0.3675], ["N", 0.8333, 0.1667, 0.3675], ["Ga", 0.0, 0.5, 0.3308], ["Ga", 0.1667, 0.8333, 0.3308], ["Ga", 0.0, 0.0, 0.3308], ["Ga", 0.1667, 0.3333, 0.3308], ["Ga", 0.3333, 0.6667, 0.3308], ["Ga", 0.3333, 0.1667, 0.3308], ["Ga", 0.5, 0.5, 0.3308], ["Ga", 0.6667, 0.8333, 0.3308], ["Ga", 0.5, 0.0, 0.3308], ["Ga", 0.6667, 0.3333, 0.3308], ["Ga", 0.8333, 0.6667, 0.3308], ["Ga", 0.8333, 0.1667, 0.3308], ["N", 0.1667, 0.6667, 0.3189], ["N", 0.3333, 1.0, 0.3189], ["N", 0.1667, 0.1667, 0.3189], ["N", 0.3333, 0.5, 0.3189], ["N", 0.5, 0.8333, 0.3189], ["N", 0.5, 0.3333, 0.3189], ["N", 0.6667, 0.6667, 0.3189], ["N", 0.8333, 1.0, 0.3189], ["N", 0.6667, 0.1667, 0.3189], ["N", 0.8333, 0.5, 0.3189], ["N", 0.0, 0.8333, 0.3189], ["N", 1.0, 0.3333, 0.3189], ["H", 0.3333, 1.0, 0.2998], ["H", 0.1667, 0.1667, 0.2998], ["H", 0.3333, 0.5, 0.2998], ["H", 0.5, 0.8333, 0.2998], ["H", 0.6667, 0.6667, 0.2998], ["H", 0.6667, 0.1667, 0.2998], ["H", 0.8333, 0.5, 0.2998], ["H", 0.0, 0.8333, 0.2998], ["H", 1.0, 0.3333, 0.2998], ["Ga", 0.999, 0.5119, 0.0035], ["Ga", 0.1501, 0.8144, 0.0033], ["Ga", 0.9947, 0.9982, 0.9986], ["Ga", 0.1688, 0.3349, 0.9979], ["Ga", 0.3309, 0.6693, 0.0008], ["Ga", 0.3279, 0.1589, 0.9978], ["Ga", 0.5025, 0.497, 0.0057], ["Ga", 0.664, 0.8334, 0.9996], ["Ga", 0.4951, 0.9954, 0.9983], ["Ga", 0.6623, 0.3411, 0.0], ["Ga", 0.8498, 0.6606, 0.0002], ["Ga", 0.8297, 0.1826, 0.997], ["N", 0.1694, 0.6633, 0.0152], ["N", 0.3241, 0.988, 0.0109], ["N", 0.1634, 0.166, 0.0105], ["N", 0.3362, 0.5031, 0.0114], ["N", 0.4998, 0.8325, 0.0125], ["N", 0.4896, 0.3256, 0.0131], ["N", 0.6752, 0.6668, 0.0097], ["N", 0.829, 0.0073, 0.0098], ["N", 0.6579, 0.1687, 0.0107], ["N", 0.8286, 0.4935, 0.0149], ["N", 0.9958, 0.8368, 0.0136], ["N", 0.0037, 0.341, 0.0105], ["Ga", 0.1675, 0.6665, 0.0507], ["Ga", 0.3331, 0.9989, 0.048], ["Ga", 0.1666, 0.1664, 0.0475], ["Ga", 0.3317, 0.5, 0.0489], ["Ga", 0.5001, 0.8341, 0.0486], ["Ga", 0.4986, 0.3302, 0.0494], ["Ga", 0.6698, 0.6687, 0.0486], ["Ga", 0.8334, 0.002, 0.0474], ["Ga", 0.6658, 0.1667, 0.0476], ["Ga", 0.8322, 0.499, 0.0502], ["Ga", 0.9995, 0.8347, 0.0494], ["Ga", 0.0003, 0.3333, 0.0479], ["N", 0.0, 0.5, 0.0606], ["N", 0.1667, 0.8333, 0.0606], ["N", 0.0, 0.0, 0.0606], ["N", 0.1667, 0.3333, 0.0606], ["N", 0.3333, 0.6667, 0.0606], ["N", 0.3333, 0.1667, 0.0606], ["N", 0.5, 0.5, 0.0606], ["N", 0.6667, 0.8333, 0.0606], ["N", 0.5, 0.0, 0.0606], ["N", 0.6667, 0.3333, 0.0606], ["N", 0.8333, 0.6667, 0.0606], ["N", 0.8333, 0.1667, 0.0606], ["Ga", 0.0, 0.5, 0.0973], ["Ga", 0.1667, 0.8333, 0.0973], ["Ga", 0.0, 0.0, 0.0973], ["Ga", 0.1667, 0.3333, 0.0973], ["Ga", 0.3333, 0.6667, 0.0973], ["Ga", 0.3333, 0.1667, 0.0973], ["Ga", 0.5, 0.5, 0.0973], ["Ga", 0.6667, 0.8333, 0.0973], ["Ga", 0.5, 0.0, 0.0973], ["Ga", 0.6667, 0.3333, 0.0973], ["Ga", 0.8333, 0.6667, 0.0973], ["Ga", 0.8333, 0.1667, 0.0973], ["N", 0.1667, 0.6667, 0.1092], ["N", 0.3333, 1.0, 0.1092], ["N", 0.1667, 0.1667, 0.1092], ["N", 0.3333, 0.5, 0.1092], ["N", 0.5, 0.8333, 0.1092], ["N", 0.5, 0.3333, 0.1092], ["N", 0.6667, 0.6667, 0.1092], ["N", 0.8333, 1.0, 0.1092], ["N", 0.6667, 0.1667, 0.1092], ["N", 0.8333, 0.5, 0.1092], ["N", 0.0, 0.8333, 0.1092], ["N", 1.0, 0.3333, 0.1092], ["Ga", 0.1667, 0.6667, 0.1459], ["Ga", 0.3333, 1.0, 0.1459], ["Ga", 0.1667, 0.1667, 0.1459], ["Ga", 0.3333, 0.5, 0.1459], ["Ga", 0.5, 0.8333, 0.1459], ["Ga", 0.5, 0.3333, 0.1459], ["Ga", 0.6667, 0.6667, 0.1459], ["Ga", 0.8333, 1.0, 0.1459], ["Ga", 0.6667, 0.1667, 0.1459], ["Ga", 0.8333, 0.5, 0.1459], ["Ga", 0.0, 0.8333, 0.1459], ["Ga", 1.0, 0.3333, 0.1459], ["N", 0.0, 0.5, 0.1579], ["N", 0.1667, 0.8333, 0.1579], ["N", 0.0, 0.0, 0.1579], ["N", 0.1667, 0.3333, 0.1579], ["N", 0.3333, 0.6667, 0.1579], ["N", 0.3333, 0.1667, 0.1579], ["N", 0.5, 0.5, 0.1579], ["N", 0.6667, 0.8333, 0.1579], ["N", 0.5, 0.0, 0.1579], ["N", 0.6667, 0.3333, 0.1579], ["N", 0.8333, 0.6667, 0.1579], ["N", 0.8333, 0.1667, 0.1579], ["Ga", 0.0, 0.5, 0.1945], ["Ga", 0.1667, 0.8333, 0.1945], ["Ga", 0.0, 0.0, 0.1945], ["Ga", 0.1667, 0.3333, 0.1945], ["Ga", 0.3333, 0.6667, 0.1945], ["Ga", 0.3333, 0.1667, 0.1945], ["Ga", 0.5, 0.5, 0.1945], ["Ga", 0.6667, 0.8333, 0.1945], ["Ga", 0.5, 0.0, 0.1945], ["Ga", 0.6667, 0.3333, 0.1945], ["Ga", 0.8333, 0.6667, 0.1945], ["Ga", 0.8333, 0.1667, 0.1945], ["N", 0.1667, 0.6667, 0.2065], ["N", 0.3333, 1.0, 0.2065], ["N", 0.1667, 0.1667, 0.2065], ["N", 0.3333, 0.5, 0.2065], ["N", 0.5, 0.8333, 0.2065], ["N", 0.5, 0.3333, 0.2065], ["N", 0.6667, 0.6667, 0.2065], ["N", 0.8333, 1.0, 0.2065], ["N", 0.6667, 0.1667, 0.2065], ["N", 0.8333, 0.5, 0.2065], ["N", 0.0, 0.8333, 0.2065], ["N", 1.0, 0.3333, 0.2065], ["H", 0.3333, 1.0, 0.2256], ["H", 0.1667, 0.1667, 0.2256], ["H", 0.3333, 0.5, 0.2256], ["H", 0.5, 0.8333, 0.2256], ["H", 0.6667, 0.6667, 0.2256], ["H", 0.6667, 0.1667, 0.2256], ["H", 0.8333, 0.5, 0.2256], ["H", 0.0, 0.8333, 0.2256], ["H", 1.0, 0.3333, 0.2256], ["O", 0.6733, 0.9424, 0.8709], ["Ti", 0.587, 0.8053, 0.8932], ["Ba", 0.2412, 0.1014, 0.5834], ["O", 0.7324, 0.799, 0.9081], ["Ba", 0.4085, 0.1013, 0.7275], ["O", 0.7134, 0.5058, 0.8618], ["Ti", 0.0196, 0.8692, 0.8289], ["O", 0.0319, 0.9542, 0.6155], ["O", 0.1939, 0.3182, 0.8538], ["O", 0.4888, 0.0284, 0.6878], ["O", 0.5707, 0.2193, 0.8804], ["Ba", 0.3102, 0.6768, 0.7701], ["O", 0.8165, 0.9635, 0.6736], ["O", 0.1551, 0.3828, 0.9116], ["Ba", 0.2972, 0.9182, 0.881], ["Ba", 0.0762, 0.2044, 0.8124], ["O", 0.5374, 0.0756, 0.5585], ["Ba", 0.6802, 0.1173, 0.8395], ["Ti", 0.4637, 0.7938, 0.9498], ["Ba", 0.8199, 0.9086, 0.5843], ["Ti", 0.1149, 0.437, 0.5881], ["O", 0.2014, 0.4314, 0.558], ["Ba", 0.7105, 0.6731, 0.6542], ["O", 0.5727, 0.4693, 0.6822], ["O", 0.2223, 0.5154, 0.6603], ["O", 0.5478, 0.7496, 0.5576], ["Ba", 0.6604, 0.4709, 0.725], ["O", 0.8348, 0.2511, 0.8011], ["O", 0.5059, 0.9714, 0.964], ["Ba", 0.9987, 0.1424, 0.639], ["O", 0.9168, 0.7094, 0.7292], ["Ba", 0.3082, 0.3736, 0.6855], ["Ba", 0.6091, 0.9575, 0.6478], ["Ba", 0.668, 0.7652, 0.8335], ["O", 0.7797, 0.2405, 0.654], ["O", 0.3488, 0.1405, 0.9649], ["Ba", 0.9617, 0.3887, 0.7574], ["O", 0.5007, 0.8683, 0.9171], ["Ba", 0.4195, 0.8701, 0.5878], ["O", 0.0932, 0.7578, 0.6838], ["Ba", 0.2164, 0.9488, 0.6459], ["O", 0.8824, 0.4695, 0.7003], ["Ba", 0.1597, 0.928, 0.9438], ["Ti", 0.1907, 0.255, 0.7443], ["O", 0.1613, 0.6006, 0.6071], ["Ba", 0.6492, 0.5904, 0.94], ["O", 0.6732, 0.248, 0.7392], ["O", 0.149, 0.6386, 0.7283], ["O", 0.1984, 0.3609, 0.9641], ["Ba", 0.9238, 0.7313, 0.888], ["Ba", 0.017, 0.5021, 0.9387], ["Ba", 0.5699, 0.2161, 0.9397], ["O", 0.088, 0.7779, 0.8489], ["O", 0.1381, 0.0057, 0.8088], ["Ba", 0.3321, 0.7652, 0.6902], ["O", 0.9765, 0.473, 0.5641], ["O", 0.8328, 0.2265, 0.9638], ["O", 0.7902, 0.6683, 0.5614], ["Ba", 0.4341, 0.3866, 0.8742], ["O", 0.624, 0.8036, 0.9651], ["O", 0.4292, 0.1037, 0.6171], ["Ba", 0.0945, 0.8415, 0.7692], ["O", 0.497, 0.6581, 0.6295], ["O", 0.6711, 0.4277, 0.9703], ["O", 0.0827, 0.6043, 0.7863], ["Ba", 0.9613, 0.4897, 0.6497], ["O", 0.974, 0.9584, 0.9652], ["Ba", 0.5677, 0.2742, 0.6524], ["O", 0.3688, 0.3521, 0.7321], ["O", 0.7839, 0.4578, 0.9122], ["O", 0.2987, 0.6998, 0.9677], ["Ba", 0.9737, 0.6758, 0.5903], ["Ba", 0.7855, 0.1897, 0.699], ["Ti", 0.7392, 0.3824, 0.8806], ["O", 0.93, 0.94, 0.8474], ["O", 0.0618, 0.245, 0.7215], ["Ba", 0.0294, 0.1263, 0.8824], ["O", 0.1553, 0.0755, 0.7458], ["Ba", 0.9043, 0.515, 0.8206], ["O", 0.1635, 0.3389, 0.7718], ["Ti", 0.3064, 0.6019, 0.6316], ["O", 0.8842, 0.7363, 0.8095], ["O", 0.1273, 0.7015, 0.9063], ["Ti", 0.0092, 0.6431, 0.7107], ["Ba", 0.173, 0.5264, 0.8732], ["O", 0.8803, 0.3673, 0.865], ["O", 0.6833, 0.0048, 0.6045], ["O", 0.4195, 0.6075, 0.9359], ["Ba", 0.8255, 0.0246, 0.9419], ["O", 0.003, 0.6649, 0.9784], ["O", 0.4154, 0.3674, 0.9227], ["Ba", 0.0016, 0.976, 0.7029], ["O", 0.3846, 0.9197, 0.7586], ["O", 0.0237, 0.0579, 0.5587], ["Ba", 0.4986, 0.5337, 0.5855], ["O", 0.4741, 0.6508, 0.8744], ["Ti", 0.2934, 0.4193, 0.9342], ["Ba", 0.6439, 0.048, 0.7717], ["O", 0.1869, 0.1293, 0.6712], ["O", 0.1907, 0.8599, 0.5629], ["O", 0.4033, 0.3345, 0.5504], ["O", 0.9732, 0.2935, 0.6028], ["O", 0.2623, 0.4402, 0.6083], ["O", 0.5943, 0.9019, 0.8099], ["Ba", 0.7171, 0.2335, 0.5925], ["O", 0.3382, 0.7792, 0.6412], ["O", 0.1421, 0.9965, 0.8991], ["O", 0.7751, 0.5255, 0.6275]]}, "structure_after_r2scan": {"lattice_angstrom": [[9.567, 5.524, 0.0], [-9.567, 5.524, 0.0], [0.0, 0.0, 53.405]], "sites_fractional": [["Ga", 0.0034, 0.4961, 0.53], ["Ga", 0.17, 0.8386, 0.5292], ["Ga", 0.001, 0.0023, 0.5267], ["Ga", 0.1708, 0.337, 0.5279], ["Ga", 0.3498, 0.6684, 0.5263], ["Ga", 0.3448, 0.186, 0.5242], ["Ga", 0.4901, 0.479, 0.5239], ["Ga", 0.636, 0.8107, 0.525], ["Ga", 0.5028, 0.0108, 0.526], ["Ga", 0.6755, 0.3366, 0.5185], ["Ga", 0.825, 0.6674, 0.528], ["Ga", 0.8348, 0.1609, 0.5199], ["N", 0.1727, 0.6659, 0.517], ["N", 0.3335, 0.009, 0.5145], ["N", 0.1684, 0.1714, 0.5137], ["N", 0.3344, 0.4979, 0.5127], ["N", 0.4948, 0.8439, 0.5115], ["N", 0.5125, 0.3333, 0.509], ["N", 0.6561, 0.6565, 0.5133], ["N", 0.8199, 0.9851, 0.5147], ["N", 0.6737, 0.1699, 0.5115], ["N", 0.8422, 0.5067, 0.5147], ["N", 0.9982, 0.832, 0.515], ["N", 0.0009, 0.3312, 0.5141], ["Ga", 0.1685, 0.6674, 0.479], ["Ga", 0.3325, 0.0006, 0.4778], ["Ga", 0.1667, 0.1679, 0.4773], ["Ga", 0.3331, 0.5, 0.4768], ["Ga", 0.499, 0.8346, 0.4762], ["Ga", 0.5, 0.3333, 0.4741], ["Ga", 0.6657, 0.665, 0.477], ["Ga", 0.8315, 0.9957, 0.4769], ["Ga", 0.6659, 0.1653, 0.4752], ["Ga", 0.8375, 0.5041, 0.4772], ["Ga", 0.0005, 0.8331, 0.4783], ["Ga", 0.0025, 0.3356, 0.4771], ["N", 0.0, 0.5, 0.4648], ["N", 0.1667, 0.8333, 0.4648], ["N", 0.0, 0.0, 0.4648], ["N", 0.1667, 0.3333, 0.4648], ["N", 0.3333, 0.6667, 0.4648], ["N", 0.3333, 0.1667, 0.4648], ["N", 0.5, 0.5, 0.4648], ["N", 0.6667, 0.8333, 0.4648], ["N", 0.5, 0.0, 0.4648], ["N", 0.6667, 0.3333, 0.4648], ["N", 0.8333, 0.6667, 0.4648], ["N", 0.8333, 0.1667, 0.4648], ["Ga", 0.0, 0.5, 0.4281], ["Ga", 0.1667, 0.8333, 0.4281], ["Ga", 0.0, 0.0, 0.4281], ["Ga", 0.1667, 0.3333, 0.4281], ["Ga", 0.3333, 0.6667, 0.4281], ["Ga", 0.3333, 0.1667, 0.4281], ["Ga", 0.5, 0.5, 0.4281], ["Ga", 0.6667, 0.8333, 0.4281], ["Ga", 0.5, 0.0, 0.4281], ["Ga", 0.6667, 0.3333, 0.4281], ["Ga", 0.8333, 0.6667, 0.4281], ["Ga", 0.8333, 0.1667, 0.4281], ["N", 0.1667, 0.6667, 0.4161], ["N", 0.3333, 1.0, 0.4161], ["N", 0.1667, 0.1667, 0.4161], ["N", 0.3333, 0.5, 0.4161], ["N", 0.5, 0.8333, 0.4161], ["N", 0.5, 0.3333, 0.4161], ["N", 0.6667, 0.6667, 0.4161], ["N", 0.8333, 1.0, 0.4161], ["N", 0.6667, 0.1667, 0.4161], ["N", 0.8333, 0.5, 0.4161], ["N", 0.0, 0.8333, 0.4161], ["N", 1.0, 0.3333, 0.4161], ["Ga", 0.1667, 0.6667, 0.3795], ["Ga", 0.3333, 1.0, 0.3795], ["Ga", 0.1667, 0.1667, 0.3795], ["Ga", 0.3333, 0.5, 0.3795], ["Ga", 0.5, 0.8333, 0.3795], ["Ga", 0.5, 0.3333, 0.3795], ["Ga", 0.6667, 0.6667, 0.3795], ["Ga", 0.8333, 1.0, 0.3795], ["Ga", 0.6667, 0.1667, 0.3795], ["Ga", 0.8333, 0.5, 0.3795], ["Ga", 0.0, 0.8333, 0.3795], ["Ga", 1.0, 0.3333, 0.3795], ["N", 0.0, 0.5, 0.3675], ["N", 0.1667, 0.8333, 0.3675], ["N", 0.0, 0.0, 0.3675], ["N", 0.1667, 0.3333, 0.3675], ["N", 0.3333, 0.6667, 0.3675], ["N", 0.3333, 0.1667, 0.3675], ["N", 0.5, 0.5, 0.3675], ["N", 0.6667, 0.8333, 0.3675], ["N", 0.5, 0.0, 0.3675], ["N", 0.6667, 0.3333, 0.3675], ["N", 0.8333, 0.6667, 0.3675], ["N", 0.8333, 0.1667, 0.3675], ["Ga", 0.0, 0.5, 0.3308], ["Ga", 0.1667, 0.8333, 0.3308], ["Ga", 0.0, 0.0, 0.3308], ["Ga", 0.1667, 0.3333, 0.3308], ["Ga", 0.3333, 0.6667, 0.3308], ["Ga", 0.3333, 0.1667, 0.3308], ["Ga", 0.5, 0.5, 0.3308], ["Ga", 0.6667, 0.8333, 0.3308], ["Ga", 0.5, 0.0, 0.3308], ["Ga", 0.6667, 0.3333, 0.3308], ["Ga", 0.8333, 0.6667, 0.3308], ["Ga", 0.8333, 0.1667, 0.3308], ["N", 0.1667, 0.6667, 0.3189], ["N", 0.3333, 1.0, 0.3189], ["N", 0.1667, 0.1667, 0.3189], ["N", 0.3333, 0.5, 0.3189], ["N", 0.5, 0.8333, 0.3189], ["N", 0.5, 0.3333, 0.3189], ["N", 0.6667, 0.6667, 0.3189], ["N", 0.8333, 1.0, 0.3189], ["N", 0.6667, 0.1667, 0.3189], ["N", 0.8333, 0.5, 0.3189], ["N", 0.0, 0.8333, 0.3189], ["N", 1.0, 0.3333, 0.3189], ["H", 0.3333, 1.0, 0.2998], ["H", 0.1667, 0.1667, 0.2998], ["H", 0.3333, 0.5, 0.2998], ["H", 0.5, 0.8333, 0.2998], ["H", 0.6667, 0.6667, 0.2998], ["H", 0.6667, 0.1667, 0.2998], ["H", 0.8333, 0.5, 0.2998], ["H", 0.0, 0.8333, 0.2998], ["H", 1.0, 0.3333, 0.2998], ["Ga", 0.0015, 0.511, 0.0031], ["Ga", 0.1485, 0.8108, 0.0029], ["Ga", 0.9963, 0.9965, 0.9986], ["Ga", 0.174, 0.3355, 0.9976], ["Ga", 0.3346, 0.6684, 0.0005], ["Ga", 0.3302, 0.1596, 0.9984], ["Ga", 0.5126, 0.4954, 0.0029], ["Ga", 0.6663, 0.8342, 0.9998], ["Ga", 0.4946, 0.9945, 0.9975], ["Ga", 0.6611, 0.3434, 0.0019], ["Ga", 0.8442, 0.654, 0.9993], ["Ga", 0.8314, 0.1835, 0.9971], ["N", 0.1722, 0.6623, 0.015], ["N", 0.3232, 0.9856, 0.0106], ["N", 0.1645, 0.1651, 0.0106], ["N", 0.3433, 0.5027, 0.0106], ["N", 0.5017, 0.834, 0.0122], ["N", 0.4881, 0.3229, 0.0144], ["N", 0.677, 0.6698, 0.0106], ["N", 0.8315, 0.0084, 0.0097], ["N", 0.658, 0.169, 0.0104], ["N", 0.8324, 0.4927, 0.0152], ["N", 0.994, 0.8321, 0.0132], ["N", 0.0072, 0.3411, 0.0103], ["Ga", 0.1678, 0.6664, 0.0504], ["Ga", 0.3328, 0.9985, 0.0477], ["Ga", 0.1668, 0.1664, 0.0475], ["Ga", 0.3337, 0.5001, 0.048], ["Ga", 0.5002, 0.8341, 0.0484], ["Ga", 0.498, 0.3311, 0.0498], ["Ga", 0.6693, 0.6683, 0.0483], ["Ga", 0.8336, 0.002, 0.0472], ["Ga", 0.6653, 0.1664, 0.0475], ["Ga", 0.8331, 0.4995, 0.0504], ["Ga", 0.9989, 0.834, 0.049], ["Ga", 0.0011, 0.3337, 0.0477], ["N", 0.0, 0.5, 0.0606], ["N", 0.1667, 0.8333, 0.0606], ["N", 0.0, 0.0, 0.0606], ["N", 0.1667, 0.3333, 0.0606], ["N", 0.3333, 0.6667, 0.0606], ["N", 0.3333, 0.1667, 0.0606], ["N", 0.5, 0.5, 0.0606], ["N", 0.6667, 0.8333, 0.0606], ["N", 0.5, 0.0, 0.0606], ["N", 0.6667, 0.3333, 0.0606], ["N", 0.8333, 0.6667, 0.0606], ["N", 0.8333, 0.1667, 0.0606], ["Ga", 0.0, 0.5, 0.0973], ["Ga", 0.1667, 0.8333, 0.0973], ["Ga", 0.0, 0.0, 0.0973], ["Ga", 0.1667, 0.3333, 0.0973], ["Ga", 0.3333, 0.6667, 0.0973], ["Ga", 0.3333, 0.1667, 0.0973], ["Ga", 0.5, 0.5, 0.0973], ["Ga", 0.6667, 0.8333, 0.0973], ["Ga", 0.5, 0.0, 0.0973], ["Ga", 0.6667, 0.3333, 0.0973], ["Ga", 0.8333, 0.6667, 0.0973], ["Ga", 0.8333, 0.1667, 0.0973], ["N", 0.1667, 0.6667, 0.1092], ["N", 0.3333, 1.0, 0.1092], ["N", 0.1667, 0.1667, 0.1092], ["N", 0.3333, 0.5, 0.1092], ["N", 0.5, 0.8333, 0.1092], ["N", 0.5, 0.3333, 0.1092], ["N", 0.6667, 0.6667, 0.1092], ["N", 0.8333, 1.0, 0.1092], ["N", 0.6667, 0.1667, 0.1092], ["N", 0.8333, 0.5, 0.1092], ["N", 0.0, 0.8333, 0.1092], ["N", 1.0, 0.3333, 0.1092], ["Ga", 0.1667, 0.6667, 0.1459], ["Ga", 0.3333, 1.0, 0.1459], ["Ga", 0.1667, 0.1667, 0.1459], ["Ga", 0.3333, 0.5, 0.1459], ["Ga", 0.5, 0.8333, 0.1459], ["Ga", 0.5, 0.3333, 0.1459], ["Ga", 0.6667, 0.6667, 0.1459], ["Ga", 0.8333, 1.0, 0.1459], ["Ga", 0.6667, 0.1667, 0.1459], ["Ga", 0.8333, 0.5, 0.1459], ["Ga", 0.0, 0.8333, 0.1459], ["Ga", 1.0, 0.3333, 0.1459], ["N", 0.0, 0.5, 0.1579], ["N", 0.1667, 0.8333, 0.1579], ["N", 0.0, 0.0, 0.1579], ["N", 0.1667, 0.3333, 0.1579], ["N", 0.3333, 0.6667, 0.1579], ["N", 0.3333, 0.1667, 0.1579], ["N", 0.5, 0.5, 0.1579], ["N", 0.6667, 0.8333, 0.1579], ["N", 0.5, 0.0, 0.1579], ["N", 0.6667, 0.3333, 0.1579], ["N", 0.8333, 0.6667, 0.1579], ["N", 0.8333, 0.1667, 0.1579], ["Ga", 0.0, 0.5, 0.1945], ["Ga", 0.1667, 0.8333, 0.1945], ["Ga", 0.0, 0.0, 0.1945], ["Ga", 0.1667, 0.3333, 0.1945], ["Ga", 0.3333, 0.6667, 0.1945], ["Ga", 0.3333, 0.1667, 0.1945], ["Ga", 0.5, 0.5, 0.1945], ["Ga", 0.6667, 0.8333, 0.1945], ["Ga", 0.5, 0.0, 0.1945], ["Ga", 0.6667, 0.3333, 0.1945], ["Ga", 0.8333, 0.6667, 0.1945], ["Ga", 0.8333, 0.1667, 0.1945], ["N", 0.1667, 0.6667, 0.2065], ["N", 0.3333, 1.0, 0.2065], ["N", 0.1667, 0.1667, 0.2065], ["N", 0.3333, 0.5, 0.2065], ["N", 0.5, 0.8333, 0.2065], ["N", 0.5, 0.3333, 0.2065], ["N", 0.6667, 0.6667, 0.2065], ["N", 0.8333, 1.0, 0.2065], ["N", 0.6667, 0.1667, 0.2065], ["N", 0.8333, 0.5, 0.2065], ["N", 0.0, 0.8333, 0.2065], ["N", 1.0, 0.3333, 0.2065], ["H", 0.3333, 1.0, 0.2256], ["H", 0.1667, 0.1667, 0.2256], ["H", 0.3333, 0.5, 0.2256], ["H", 0.5, 0.8333, 0.2256], ["H", 0.6667, 0.6667, 0.2256], ["H", 0.6667, 0.1667, 0.2256], ["H", 0.8333, 0.5, 0.2256], ["H", 0.0, 0.8333, 0.2256], ["H", 1.0, 0.3333, 0.2256], ["O", 0.7234, 0.9596, 0.8718], ["Ti", 0.6266, 0.8199, 0.893], ["Ba", 0.2199, 0.0968, 0.584], ["O", 0.7697, 0.8149, 0.909], ["Ba", 0.3865, 0.0756, 0.7249], ["O", 0.7425, 0.5106, 0.8646], ["Ti", 0.0729, 0.8792, 0.8294], ["O", 0.0078, 0.9236, 0.6135], ["O", 0.2245, 0.3266, 0.8534], ["O", 0.4799, 0.0132, 0.6863], ["O", 0.601, 0.2294, 0.8854], ["Ba", 0.2919, 0.6346, 0.7642], ["O", 0.7936, 0.9046, 0.6707], ["O", 0.1828, 0.3847, 0.9108], ["Ba", 0.3337, 0.9287, 0.8838], ["Ba", 0.1281, 0.198, 0.8118], ["O", 0.5465, 0.0676, 0.5578], ["Ba", 0.7115, 0.1339, 0.8421], ["Ti", 0.4752, 0.7969, 0.9492], ["Ba", 0.8013, 0.8859, 0.5845], ["Ti", 0.1074, 0.4235, 0.5888], ["O", 0.1957, 0.4055, 0.5597], ["Ba", 0.697, 0.6397, 0.6521], ["O", 0.5511, 0.4319, 0.6799], ["O", 0.2228, 0.5096, 0.6608], ["O", 0.4957, 0.7123, 0.5521], ["Ba", 0.6396, 0.4431, 0.7232], ["O", 0.8057, 0.2714, 0.8023], ["O", 0.5043, 0.9715, 0.9631], ["Ba", 0.9697, 0.1085, 0.6395], ["O", 0.8964, 0.6773, 0.7292], ["Ba", 0.2867, 0.3416, 0.683], ["Ba", 0.5985, 0.9298, 0.648], ["Ba", 0.7181, 0.7904, 0.833], ["O", 0.7764, 0.2055, 0.6554], ["O", 0.3644, 0.1534, 0.9658], ["Ba", 0.9349, 0.3613, 0.7599], ["O", 0.5306, 0.8741, 0.9166], ["Ba", 0.4043, 0.8729, 0.5894], ["O", 0.0716, 0.731, 0.6836], ["Ba", 0.1927, 0.9205, 0.6445], ["O", 0.8566, 0.4394, 0.699], ["Ba", 0.1792, 0.939, 0.9449], ["Ti", 0.1686, 0.2258, 0.742], ["O", 0.1623, 0.5936, 0.6058], ["Ba", 0.6698, 0.6052, 0.9391], ["O", 0.6467, 0.2201, 0.7394], ["O", 0.1249, 0.6037, 0.7271], ["O", 0.2038, 0.3586, 0.9636], ["Ba", 0.9601, 0.741, 0.8888], ["Ba", 0.0551, 0.517, 0.9392], ["Ba", 0.5869, 0.2308, 0.9409], ["O", 0.1289, 0.784, 0.851], ["O", 0.2008, 0.0071, 0.809], ["Ba", 0.3139, 0.7437, 0.6895], ["O", 0.9739, 0.4607, 0.5636], ["O", 0.8313, 0.2307, 0.9642], ["O", 0.7772, 0.6552, 0.5607], ["Ba", 0.4636, 0.3961, 0.8751], ["O", 0.6345, 0.8118, 0.965], ["O", 0.4035, 0.0825, 0.6155], ["Ba", 0.0919, 0.8159, 0.768], ["O", 0.4887, 0.6477, 0.6276], ["O", 0.6585, 0.4605, 0.9759], ["O", 0.0833, 0.5818, 0.7858], ["Ba", 0.95, 0.4564, 0.6493], ["O", 0.984, 0.9633, 0.965], ["Ba", 0.5557, 0.2386, 0.6523], ["O", 0.3475, 0.324, 0.73], ["O", 0.8113, 0.4722, 0.9157], ["O", 0.3074, 0.699, 0.9672], ["Ba", 0.9624, 0.6594, 0.5901], ["Ba", 0.766, 0.1639, 0.7009], ["Ti", 0.7695, 0.3922, 0.8843], ["O", 0.9887, 0.9654, 0.8453], ["O", 0.0415, 0.2083, 0.7185], ["Ba", 0.0558, 0.1328, 0.8825], ["O", 0.1378, 0.049, 0.7458], ["Ba", 0.9248, 0.5178, 0.8229], ["O", 0.1428, 0.3117, 0.7697], ["Ti", 0.3001, 0.5921, 0.6313], ["O", 0.9291, 0.7502, 0.8107], ["O", 0.1617, 0.7138, 0.9081], ["Ti", 0.9864, 0.6115, 0.7099], ["Ba", 0.2035, 0.5345, 0.873], ["O", 0.9122, 0.3773, 0.8695], ["O", 0.6731, 0.9909, 0.6044], ["O", 0.4308, 0.6091, 0.9361], ["Ba", 0.8402, 0.0364, 0.9418], ["O", 0.0035, 0.6598, 0.978], ["O", 0.4399, 0.3742, 0.9236], ["Ba", 0.9782, 0.9384, 0.7022], ["O", 0.3579, 0.8824, 0.7556], ["O", 0.001, 0.0463, 0.5589], ["Ba", 0.471, 0.5133, 0.5848], ["O", 0.5182, 0.6651, 0.8743], ["Ti", 0.3124, 0.4196, 0.9347], ["Ba", 0.5858, 0.0514, 0.7784], ["O", 0.1584, 0.0934, 0.6697], ["O", 0.1824, 0.859, 0.5629], ["O", 0.403, 0.3252, 0.5506], ["O", 0.963, 0.2908, 0.6053], ["O", 0.2478, 0.4197, 0.6097], ["O", 0.6382, 0.9292, 0.8129], ["Ba", 0.714, 0.2266, 0.5926], ["O", 0.3293, 0.7678, 0.6409], ["O", 0.1715, 0.0041, 0.9001], ["O", 0.7675, 0.487, 0.6254]]}, "definitions": "The barrier for holes is the channel's valence edge less the insulator's, and that for electrons is the insulator's conduction edge less the channel's. By our own rule, the glass's valence edge passes over one filled level for every 20 anions, which in oxides usually puts it 0.2 to 0.7 eV under the highest, and with nitrogen can put it further. Its conduction edge passes over up to as many empty levels that are spread over fewer than ten atoms.", "run_times": ["r²SCAN and HSE06 on the channel's crystal (4 atoms): 11 s on 16 vCPUs (Intel Xeon).", "melt, quench and vibrations of the glass with PET-MAD, 6 runs (88 atoms): 567 to 1,671 s each on 4 vCPUs (AMD EPYC, Intel Xeon).", "r²SCAN relaxation of the glass in the DFT code, 6 runs (88 atoms): 471 to 1,022 s each on 16 vCPUs (Intel Xeon).", "levels of the glass in the DFT code, once with HSE06 and twice with dielectric-dependent PBE0, 6 runs (88 atoms): 453 to 738 s each on 16 vCPUs (Intel Xeon).", "melt and quench of the insulator on the channel with PET-MAD, 10 runs (276 atoms): 852 to 2,366 s each on 16 vCPUs (AMD EPYC).", "r²SCAN relaxation of the stack in the DFT code, 10 runs (366 atoms): 873 to 1,919 s each on 16 vCPUs (Intel Xeon)."]}